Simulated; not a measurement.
{"formula": "SrAu5Si2Bi", "space_group": "P4/mmm", "property": "relaxed structure and formation energy", "method": {"name": "r²SCAN", "program": "dft", "known_error": "On alloys and other crystals with few anions or none in our tests, it missed measured formation enthalpies by 0.05 eV per atom and volumes by 1.5% on average. Its competing phases and elements may have used any of our builds. Put on one zero, their energies agreed within 0.13 meV per atom in nine of ten, but about one magnetic run in fifty ended in another state."}, "notes": ["The values with spin–orbit coupling rest on a further run, with no atom moved. All the others leave it out.", "The hull is built from a list of measured and predicted phases of these elements, in the same method. Most of those were relaxed by a learned potential and then loosely by DFT, which in a few left the potential's cell as it was.", "In our tests the cohesive energies of 22 transition metals missed by 0.4 eV per atom on average, and a compound carries its elements' errors in proportion.", "Without spin–orbit coupling, which lowers free atoms of Tl, Pb, Bi and Po, the cohesive energy is too high.", "The states at the Fermi level are averaged over about 0.1 eV.", "A label such as Au1 counts that element's sites, in the structure's order.", "The formation energy is relative to fcc Sr (ferromagnetic in r²SCAN, unlike the real metal; the moments lower that metal by about 8 meV per Sr atom), fcc Au, diamond Si and rhombohedral Bi.", "Our list of phases has no other structure of this formula, so none was compared."], "structure": {"cell": {"a": 4.622, "c": 10.041}, "sites": [["Sr", "1a", 0, 0, 0], ["Au", "1c", 0.5, 0.5, 0], ["Au", "4i", 0, 0.5, 0.3097], ["Si", "2h", 0.5, 0.5, 0.2352], ["Bi", "1b", 0, 0, 0.5]], "relaxed_in": "r²SCAN", "before_relaxation": {"source": "a calculated one from the Alexandria database", "space_group": "P4/mmm", "cell": {"a": 4.656, "c": 10.158}, "sites": [["Sr", "1a", 0, 0, 0], ["Au", "1c", 0.5, 0.5, 0], ["Au", "4i", 0, 0.5, 0.3093], ["Si", "2h", 0.5, 0.5, 0.2345], ["Bi", "1b", 0, 0, 0.5]]}}, "values": {"formation_energy_eV_per_atom": -0.23, "energy_above_hull_meV_per_atom": 112, "cohesive_energy_eV_per_atom": 3.62, "band_gap_eV": 0.0, "states_at_fermi_level_per_eV_per_atom": 0.36, "unenhanced_sommerfeld_coefficient_mJ_per_K2_per_mol_of_atoms": 0.85, "density_g_per_cm3": 10.35, "volume_Å3_per_atom": 23.84, "magnetic_order": "none", "formation_energy_with_spin_orbit_eV_per_atom": -0.223, "band_gap_with_spin_orbit_eV": 0.0, "states_at_fermi_level_with_spin_orbit_per_eV_per_atom": 0.37, "dimensions_of_bonding": 3, "is_polar": false, "nearest_neighbours_Å": {"Au–Si": 2.36, "Au–Bi": 3.0, "Sr–Au": 3.27}, "neighbours": {"Sr": "12 Au (4 at 3.27 and 8 at 3.87 Å)", "Au1": "2 Si at 2.36 Å (180° apart) and 4 Sr at 3.27 Å", "Au2": "2 Si at 2.43 Å (144° apart), 2 Bi at 3.00 Å, 7 Au (4 at 3.27, 1 at 3.82 and 2 at 3.87 Å) and 2 Sr at 3.87 Å", "Si": "5 Au (1 at 2.36 and 4 at 2.43 Å) [square pyramid]", "Bi": "8 Au at 3.00 Å [cube]"}, "lowest_mixture_of_other_formulas": [{"formula": "SrAu3Si", "space_group": "P4/nmm", "share_of_atoms": 0.556, "formation_energy_eV_per_atom": -0.606, "structure_is_by_analogy": true}, {"formula": "AuBi", "space_group": "P6_3/mmc", "share_of_atoms": 0.222, "formation_energy_eV_per_atom": -0.012, "structure_is_from": "Alexandria"}, {"formula": "Au4Si", "space_group": "I-42m", "share_of_atoms": 0.139, "formation_energy_eV_per_atom": -0.019, "structure_is_from": "OQMD"}, {"formula": "Si", "share_of_atoms": 0.083}], "energy_above_that_mixture_meV_per_atom": 112}, "notes_on_the_results": {"notes": ["DFT reaches this structure both by itself and after a learned potential has taken the relaxation's first steps. No distortion of lower symmetry was looked for, except any that an order of spins or orbitals brings, so the crystal may be unstable against one.", "No lower state came from starting with parallel spins."]}, "run_times": {"relaxation_and_ground_state": ["The learned potential PET-MAD, first guess at the structure, which DFT may not use (9 atoms): 11 s on 4 vCPUs (Intel Xeon).", "r²SCAN single point, 6 runs (9 atoms): from 12 s (144 k-points, light settings) to 25 s (432 k-points) on 4 vCPUs (Intel Xeon), summing to 1.8 min.", "r²SCAN relaxation, 3 runs (9 atoms): from 17 s (64 k-points, 4 steps) to 34 s (192 k-points, 7 steps) on 4 vCPUs (Intel Xeon), summing to 71 s.", "r²SCAN single point with band energies (9 atoms, 196 k-points, bands at 121 k-points): 15 s on 16 vCPUs (Intel Xeon).", "r²SCAN single point with density of states (9 atoms, 147 k-points, 1,176-point k-mesh for the density of states): 7 s on 16 vCPUs (Intel Xeon).", "r²SCAN+SOC single point with density of states (9 atoms, 147 k-points, 1,176-point k-mesh for the density of states): 26 s on 16 vCPUs (AMD EPYC).", "Together these used 25 vCPU-minutes."]}}